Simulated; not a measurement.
{"formula": "K3Sr2TcO6", "space_group": "C2/m", "property": "band gap", "method": {"name": "HSE06, without phonons or spin–orbit coupling", "program": "dft", "known_error": "In our one test on a magnet of a 4d or 5d metal HSE06's gap was about 2 eV wider than the measured one, and in 44 magnetic insulators of 3d metals it missed by 0.7 eV on average."}, "notes": ["Whether the gap is direct is judged in the zone of the magnetic cell, which is twice as large as the crystal's primitive cell and folds its bands.", "The remaining notes are on the crystal's structure and ground state.", "r²SCAN can choose the wrong magnetic order, or give one to a crystal that really has none."], "caution": "Some of these results are doubtful; see the notes after them.", "structure": {"cell": {"a": 6.067, "b": 10.455, "c": 6.429, "beta": 108.8}, "sites": [["K", "2a", 0, 0, 0], ["K", "4g", 0, 0.3384, 0], ["Sr", "4h", 0, 0.1657, 0.5], ["Tc", "2d", 0, 0.5, 0.5], ["O", "4i", 0.2805, 0, 0.6908], ["O", "8j", 0.197, 0.3647, 0.6863]], "relaxed_in": "r²SCAN", "starting_structure": "a calculated one from the Alexandria database"}, "values": {"band_gap_eV": 1.76, "gap_type": "indirect, but nearly direct", "least_direct_gap_eV": 1.79}, "ground_state": {"method": "r²SCAN", "program": "dft", "energy_above_hull_meV_per_atom": 24, "band_gap_eV": 0.43, "magnetic_order": "antiferromagnetic"}, "notes_on_the_results": {"notes": ["HSE06 can hold up moments and open a false gap in a compound of a 4d or 5d metal that is really a metal, as many ruthenates and molybdates are."]}, "run_times": {"this_property": ["HSE06 single point with band energies (24 atoms, 24 k-points, bands at 7 k-points, spin-polarised): 2.7 min on 16 vCPUs (Intel Xeon)."]}}